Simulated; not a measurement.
{"formula": "La3Y2Mg", "space_group": "P4/mmm", "property": "relaxed structure and formation energy", "method": {"name": "r²SCAN", "program": "dft", "known_error": "On alloys and other crystals with few anions or none in our tests, it missed measured formation enthalpies by 0.05 eV per atom and volumes by 1.5% on average. Its competing phases and elements may have used any of our builds. Put on one zero, their energies agreed within 0.13 meV per atom in nine of ten, but about one magnetic run in fifty ended in another state."}, "notes": ["A learned potential took the relaxation's first steps, and DFT finished it. No distortion of lower symmetry was looked for, except any that an order of spins or orbitals brings, so the crystal may be unstable against one.", "The hull is built from a list of measured and predicted phases of these elements, in the same method. Most of those were relaxed by a learned potential and then loosely by DFT, which in a few left the potential's cell as it was.", "In our tests the cohesive energies of 22 transition metals missed by 0.4 eV per atom on average, and a compound carries its elements' errors in proportion.", "The states at the Fermi level are averaged over about 0.1 eV.", "A label such as La1 counts that element's sites, in the structure's order.", "The formation energy is relative to double hcp La, hcp Y (ferromagnetic in r²SCAN, unlike the real metal; the moments lower that metal by about 40 meV per Y atom) and hcp Mg.", "Our list of phases has no other structure of this formula, so none was compared.", "r²SCAN can give a metal moments that are too large, or that the real one lacks, and can choose the wrong order."], "caution": "Some of these results are doubtful; see the notes after them.", "structure": {"cell": {"a": 3.849, "c": 14.043}, "sites": [["La", "1a", 0, 0, 0], ["La", "2g", 0, 0, 0.3525], ["Y", "2h", 0.5, 0.5, 0.1738], ["Mg", "1d", 0.5, 0.5, 0.5]], "relaxed_in": "r²SCAN", "before_relaxation": {"source": "a calculated one from the Alexandria database", "space_group": "P4/mmm", "cell": {"a": 3.774, "c": 14.252}, "sites": [["La", "1a", 0, 0, 0], ["La", "2g", 0, 0, 0.3494], ["Y", "2h", 0.5, 0.5, 0.1729], ["Mg", "1d", 0.5, 0.5, 0.5]]}}, "values": {"formation_energy_eV_per_atom": -0.012, "energy_above_hull_meV_per_atom": 38, "cohesive_energy_eV_per_atom": 3.64, "band_gap_eV": 0.0, "states_at_fermi_level_per_eV_per_atom": 0.83, "unenhanced_sommerfeld_coefficient_mJ_per_K2_per_mol_of_atoms": 1.95, "density_g_per_cm3": 4.94, "volume_Å3_per_atom": 34.68, "magnetic_order": "ferromagnetic", "kind_of_order_is_decided_in_this_method": true, "net_moment_μB_per_formula_unit": 0.95, "dimensions_of_bonding": 3, "is_polar": false, "nearest_neighbours_Å": {"La–Mg": 3.42, "La–Y": 3.66}, "neighbours": {"La1": "8 Y at 3.66 Å and 4 La at 3.85 Å [cuboctahedron]", "La2": "4 Mg at 3.42 Å, 4 Y at 3.70 Å and 4 La at 3.85 Å", "Y": "8 La (4 at 3.66 and 4 at 3.70 Å) and 4 Y at 3.85 Å [cuboctahedron]", "Mg": "8 La at 3.42 Å"}, "shortest_distances_of_other_pairs_Å": {"Mg–Mg": 3.85}, "lowest_mixture_of_other_formulas": [{"formula": "La4Mg", "space_group": "I4/mmm", "share_of_atoms": 0.556, "formation_energy_eV_per_atom": -0.065, "structure_is_from": "the Materials Project"}, {"formula": "Y", "share_of_atoms": 0.333}, {"formula": "LaMg", "space_group": "Pm-3m", "share_of_atoms": 0.111, "formation_energy_eV_per_atom": -0.125, "structure_is_from": "the Materials Project"}], "energy_above_that_mixture_meV_per_atom": 38}, "notes_on_the_results": {"notes": ["In its magnetic order, a distortion shifts atoms by up to 0.04 Å, which is averaged out in the structure that is given."]}, "run_times": {"relaxation_and_ground_state": ["The learned potential PET-MAD, first guess at the structure, which DFT may not use (6 atoms): 11 s on 4 vCPUs (AMD EPYC).", "r²SCAN single point, 16 runs: from 8 s (6 atoms, 243 k-points, light settings) to 59 s (6 atoms, 486 k-points, spin-polarised) on 4 vCPUs (AMD EPYC), summing to 7.2 min.", "r²SCAN single point, 4 runs (12 atoms, 128 k-points, spin-polarised, light settings): 21 to 28 s each on 16 vCPUs (AMD EPYC), summing to 1.7 min.", "r²SCAN relaxation, 2 runs (6 atoms, 196 k-points, spin-polarised, 5 steps): 20 to 25 s each on 16 vCPUs (AMD EPYC).", "r²SCAN single point with band energies (6 atoms, 486 k-points, bands at 123 k-points, spin-polarised): 29 s on 16 vCPUs (AMD EPYC).", "Together these used 77 vCPU-minutes."]}}